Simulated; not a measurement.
{"formula": "CePaN2Te", "space_group": "I4mm", "property": "effective masses", "method": {"name": "r²SCAN without spin–orbit coupling or phonons, as the bare bands' conductivity masses, averaged over each edge's carriers at 300 K", "program": "The DFT code and BoltzTraP2 26.3.1", "known_error": "We have no test on magnets or on bands as narrow as its holes', whose masses depend strongly on the functional, and whose real carriers often hop as small polarons."}, "notes": ["A carrier's mass is the harmonic mean over directions.", "The distance to the next band is the least at one k-point, among the states within 0.1 eV of the edge.", "The masses are averaged over magnetic domains.", "A density-of-states mass is that of one band with both spins which would hold as many carriers.", "The moments are held in their order, which a real crystal may have lost at 300 K. Another order, even of nearly the same energy, can halve or double a heavy mass.", "In reality an actinide's 5f bands are much changed by spin–orbit coupling and by correlation, which are left out, so the figures for any edge that is made of them are only a rough guide.", "Coordinates of k are in the reciprocal axes of the conventional cell.", "The remaining notes are on the crystal's structure and ground state.", "Few compounds of Pa have been made, so a missing competing phase is likelier than usual.", "r²SCAN leaves the 4f electron of trivalent Ce at the Fermi level, which can make an insulator a metal. A partly filled 4f shell has several states in r²SCAN, and a calculation can end in one that is up to 0.1 eV per atom above the lowest.", "The ground state's two gaps alone don't show whether spin–orbit coupling has inverted the bands.", "Beside the open 4f shell of trivalent Ce, Eu or Yb, the gap in r²SCAN usually opens at the 4f levels, and was 4 to 8 times too narrow in our tests on five oxides.", "r²SCAN can choose the wrong magnetic order, or give one to a crystal that really has none."], "caution": "Some of these results are doubtful; see the notes after them.", "structure": {"cell": {"a": 4.001, "c": 12.88}, "sites": [["Ce", "2a", 0, 0, 0], ["Pa", "2a", 0, 0, 0.3235], ["N", "4b", 0, 0.5, 0.3971], ["Te", "2a", 0, 0, 0.6619]], "relaxed_in": "r²SCAN", "starting_structure": "a calculated one from the Alexandria database"}, "values": {"electron_mass_mₑ": 0.86, "electron_masses_by_direction_mₑ": {"in the ab plane": 0.67, "along c": 2.0}, "electron_density_of_states_mass_mₑ": 0.56, "effective_density_of_conduction_states_at_300_K_per_cm3": 1.1e+19, "conduction_bottom_at": "zone-boundary point k = (0, 0, 1)", "distance_to_the_next_conduction_band_of_its_spin_eV": 0.26, "distance_to_the_conduction_bottom_of_the_other_spin_eV": 0.1, "hole_mass_mₑ": 33, "hole_masses_by_direction_mₑ": {"in the ab plane": 45, "along c": 22}, "hole_density_of_states_mass_mₑ": 25, "effective_density_of_valence_states_at_300_K_per_cm3": 3.1e+21, "valence_top_at": "near k = (0.5, 0.35, 0.51)", "distance_to_the_next_valence_band_of_its_spin_eV": 1.26, "distance_to_the_valence_top_of_the_other_spin_eV": 1.31}, "ground_state": {"method": "r²SCAN", "program": "dft", "energy_above_hull_meV_per_atom": 0, "magnetic_order": "ferromagnetic", "kind_of_order_is_decided_in_this_method": false}, "notes_on_the_results": {"notes": ["HSE06 puts the valence top at Γ, so the holes' masses may differ from these.", "The gap of these bands, 0.11 eV, is well under HSE06's, 1.63, so their edges may be other states than the real ones, or have other shapes.", "The conduction band may be cerium's 4f, which r²SCAN misplaces.", "The remaining notes are on the crystal's structure and ground state.", "The magnetic order is undecided, since an order that lay near or below parallel spins in rougher runs has no final run on this structure.", "A distortion to a lower symmetry strains the crystal by up to 0.4% and shifts atoms by up to 0.01 Å, which is averaged out in the structure that is given."]}, "run_times": {"this_property": ["r²SCAN single point with band energies, 5 runs (5 atoms, 405 k-points, spin-polarised): from 42 s (bands at 320 k-points) to 60 s (bands at 138 k-points) on 16 vCPUs (AMD EPYC), summing to 4.1 min.", "r²SCAN single point with band energies (5 atoms, 405 k-points, bands at 1 k-point, spin-polarised): 1.8 min on 4 vCPUs (AMD EPYC).", "BoltzTraP2, band interpolation and Boltzmann transport (5 atoms, 7 bands, 586 irreducible k-points): 13 s on 4 vCPUs (AMD EPYC).", "Together these used 73 vCPU-minutes."]}}